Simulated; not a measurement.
{"formula": "ZnScGaO4", "space_group": "Imma", "property": "spin–orbit splittings at the band edges", "method": {"name": "r²SCAN with spin–orbit coupling", "program": "dft", "known_error": "In our tests on 11 semiconductors with no atom heavier than tellurium, r²SCAN's split-off energies were typically 5% under the measured ones (in Carrier and Wei, arXiv:cond-mat/0403409), while its gaps are usually too narrow, and its spin splittings have had only one test against measurement (Sakano et al., arXiv:1205.3005)."}, "notes": ["The bands, and so the gap, were made self-consistent with spin–orbit coupling, with no atom moved.", "The crystal has an inversion, which with time reversal keeps every level twofold, so no band's spins are split.", "Coordinates of k are in the reciprocal axes of the conventional cell.", "The remaining notes are on the crystal's structure and ground state.", "The gap in r²SCAN is typically 20 to 30% too narrow, by our tests."], "structure": {"cell": {"a": 5.967, "b": 6.118, "c": 8.51}, "sites": [["Zn", "4e", 0, 0.25, 0.6225], ["Sc", "4a", 0, 0, 0], ["Ga", "4c", 0.25, 0.25, 0.25], ["O", "8h", 0, 0.0276, 0.2472], ["O", "8i", 0.2352, 0.25, 0.0148]], "relaxed_in": "r²SCAN", "starting_structure": "a calculated one from the Alexandria database"}, "values": {"r²SCAN_gap_without_the_coupling_eV": 3.35, "r²SCAN_gap_with_the_coupling_eV": 3.35, "valence_top_at": "near k = (0, 0.33, 0)", "conduction_bottom_at": "Γ", "valence_spin_splitting_meV": 0, "valence_spin_splitting_coefficient_α_eV_Å": 0, "conduction_spin_splitting_meV": 0, "conduction_spin_splitting_coefficient_α_eV_Å": 0}, "ground_state": {"method": "r²SCAN", "program": "dft", "energy_above_hull_meV_per_atom": 54, "magnetic_order": "none"}, "notes_on_the_results": {"notes": ["Without the coupling, neither edge is a threefold level that lies clear of the other bands, so no split-off energy is given."]}, "run_times": {"this_property": ["r²SCAN+SOC single point with band energies (14 atoms, 4×4×4 k-mesh, with a search for the band edges over many further k-points): 10 s on 16 vCPUs (AMD EPYC)."]}}